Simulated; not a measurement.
{"formula": "Ba2GaAl2", "space_group": "C2/m", "property": "plasma frequency and Fermi velocity", "method": {"name": "r²SCAN", "program": "The DFT code and BoltzTraP2 26.3.1", "known_error": "In our tests on 28 metals, its plasma frequencies missed the measured ones by 13% in the median and were mostly too high, most of all in the magnets Fe and FeSn, at 1.7 and 2.6 times the measured."}, "notes": ["BoltzTraP2 interpolated the bands from 1256 irreducible k-points. The sums over the Fermi surface are at 300 K, without spin–orbit coupling. The plasma frequency is Drude's, unscreened. All electrons are taken to have one mean free path λ, which isn't calculated. Correlations that make electrons heavier are left out."], "structure": {"cell": {"a": 13.035, "b": 4.505, "c": 12.111, "beta": 113.14}, "sites": [["Ba", "4i", 0.1185, 0, 0.3981], ["Ba", "4i", 0.2851, 0, 0.8582], ["Ga", "4i", 0.4489, 0, 0.1881], ["Al", "4i", 0.0304, 0, 0.9084], ["Al", "4i", 0.408, 0, 0.3854]], "relaxed_in": "r²SCAN", "starting_structure": "a calculated one from the Alexandria database"}, "values": {"plasma_frequency_eV": 2.03, "rms_fermi_velocity_1e5_m_per_s": 2.94, "resistivity_times_mean_free_path_1e-16_ohm_m2": 37.2, "lowest_plasma_frequency_eV": 1.13, "highest_plasma_frequency_eV": 2.74, "resistivity_times_mean_free_path_along_best_axis_1e-16_ohm_m2": 21.8, "resistivity_times_mean_free_path_along_worst_axis_1e-16_ohm_m2": 98.2}, "ground_state": {"method": "r²SCAN", "program": "dft", "energy_above_hull_meV_per_atom": 80, "magnetic_order": "none"}, "notes_on_the_results": {"notes": ["The plasma frequency is 2.74 eV along b, 1.90 at 2° from c and 1.13 at 2° from the normal to the bc plane, with a root mean square of 2.03. On their own k-mesh, these sums have 0.60 states per eV and atom at the Fermi level.", "The resistivity times λ is 21.8 × 10⁻¹⁶ Ω m² along b, 41.0 along c and 98.2 normal to the bc plane, with a harmonic mean of 37.2."]}, "run_times": {"this_property": ["r²SCAN single point with band energies, 7 runs (10 atoms, 162 k-points): from 11 s (bands at 184 k-points) to 21 s (bands at 1,256 k-points) on 16 vCPUs (AMD EPYC), summing to 2.0 min.", "BoltzTraP2, band interpolation and Boltzmann transport, 4 runs (10 atoms, 7 bands): from 4 s (69 irreducible k-points) to 9 s (1,256 irreducible k-points) on 4 vCPUs (AMD EPYC), summing to 22 s.", "Together these used 33 vCPU-minutes."]}}